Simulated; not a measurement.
{"material": "amorphous Al₄₆Ge₂₄Mg₁₉Si₁₁ oxide", "family": "silicate glasses and oxynitrides", "design": {"base": "Al", "second": "Mg", "second_percent": 19, "third": "Si", "third_percent": 11, "fourth": "Ge", "fourth_percent": 24, "nitrogen": 0}, "nominal_atomic_percent": {"Al": 17.83, "Ge": 9.3, "Mg": 7.36, "O": 61.24, "Si": 4.26}, "method": "One cell of this glass, which learned potentials quenched from the melt and DFT then relaxed. One cell's values scatter about the glass's. Springs kept the hot anions from pairing. So fast a quench leaves more disorder than a real glass has, and the composition may really crystallise or unmix. VASP then calculated the cells in r²SCAN+rVV10 at one k-point, without spin. A cell counts as relaxed if no force is over 0.15 eV/Å. A learned potential proposes how the ions follow a strain or a field, and directions in which it slides are pinned. That can leave one cell's modulus a fifth too high. The moduli are Voigt's averages, an upper bound. Neighbours are counted within 1.32 times the cation's usual distance to its three nearest anions, and their means are over the cations. The mean bond length averages each kind of bond's median. The formation energy is from the elements' crystals and molecules, whose runs had their own cutoff and k-meshes, with no correction. The electrons' responses are plain r²SCAN's. The spectrum is of independent electrons on a finer mesh, with the empty bands raised by HSE06's shift. Tauc's line is fitted where α is 30,000 to 200,000 per cm, and no gap is given where it ends well below the cells' lowest transitions. The index is at 633 nm, from ε∞ in a finite field, with that spectrum's dispersion.", "check_against_measurements": {"summary": "Against measurements on dense films and bulk glasses of oxides and oxynitrides, this method's mean error, and its root-mean-square error in a change, were: density 1% low and 5% (45 cases); Young's modulus 18% low and 21% (29 cases); index 1% high and 3% (34 cases); dielectric constant κ 3% low and 37% (76 cases); Tauc gap 13% low and 23% (31 cases, and 1 with no value). Over amorphous materials of all sorts, they were 1% high and 2% for 50 bond lengths, and 1% high and 13% for 53 coordination numbers. No formation energy or thermal conductivity was compared.", "properties": {"density": {"bar": "met", "least_change_taken_as_resolved": "12%"}, "Young's modulus": {"bar": "missed, with an error in a change of 21% (23% among films), against a bar of 11% and 64% for predicting no change", "least_change_taken_as_resolved": "26%"}, "refractive index": {"bar": "missed, with an error in a change of 4.1% among films, against a bar of 3.5% and 19% for predicting no change", "least_change_taken_as_resolved": "7%"}, "dielectric constant κ": {"bar": "missed, with an error in a change of 37% (45% among films), against a bar of 15% and 90% for predicting no change", "least_change_taken_as_resolved": "57%"}, "Tauc gap": {"bar": "missed, with an error in a change of 23%, against a bar of 9% and 39% for predicting no change", "least_change_taken_as_resolved": "26%"}, "mean bond length": {"bar": "missed, with an error in a change of 2.7% among films, against a bar of 2% and 22% for predicting no change", "least_change_taken_as_resolved": "4%"}, "mean coordination number": {"bar": "missed, with an error in a change of 13% (15% among films), against a bar of 10% and 69% for predicting no change", "least_change_taken_as_resolved": "17%"}}}, "atoms_in_the_cell": {"Al": 18, "Ge": 9, "Mg": 8, "O": 61, "Si": 4}, "density_g_per_cm3": 3.552, "youngs_modulus_gpa": 137.642, "mean_coordination": 4.744, "mean_bond_length_angstrom": 1.846, "formation_energy_ev_per_atom": -2.765, "static_dielectric_constant": 8.734, "refractive_index": 1.7, "tauc_gap_ev": 4.711, "bulk_modulus_gpa": 109.179, "shear_modulus_gpa": 53.354, "electronic_dielectric_constant": 2.841, "hse06_gap_between_levels_at_gamma_ev": 4.622, "failures": [], "structure_from_the_learned_potential": {"cubic_cell_side_angstrom": 10.434, "positions_angstrom": {"Al": [[4.401, 10.332, 3.336], [2.949, 9.208, 0.695], [10.086, 5.341, 6.28], [5.286, 0.762, 0.444], [0.94, 7.188, 7.994], [1.723, 1.014, 4.291], [9.417, 1.9, 9.181], [3.68, 0.119, 8.77], [9.39, 2.8, 6.343], [0.538, 9.806, 9.306], [2.123, 4.607, 9.991], [8.422, 7.377, 5.997], [6.932, 9.593, 5.3], [2.964, 7.632, 3.191], [10.204, 6.232, 3.254], [2.768, 9.334, 6.004], [8.301, 4.592, 8.985], [6.558, 2.266, 5.376]], "Ge": [[6.016, 6.321, 8.373], [3.59, 7.003, 9.457], [9.97, 10.19, 6.205], [10.063, 3.746, 1.269], [4.736, 4.485, 4.126], [5.968, 7.442, 3.733], [1.81, 3.853, 5.381], [0.047, 0.343, 1.544], [8.11, 6.686, 0.973]], "Mg": [[7.797, 4.494, 3.693], [3.03, 6.581, 6.179], [4.002, 1.614, 6.317], [5.023, 5.692, 1.168], [4.913, 3.343, 9.24], [8.524, 1.437, 3.515], [0.886, 7.126, 0.798], [8.797, 7.919, 8.81]], "O": [[6.321, 10.096, 1.26], [3.622, 0.345, 0.21], [2.898, 7.276, 0.759], [3.371, 9.215, 2.417], [5.733, 2.518, 0.441], [1.989, 6.112, 9.001], [3.852, 4.799, 10.175], [0.287, 8.009, 9.428], [7.376, 7.1, 7.63], [7.886, 1.608, 8.461], [1.969, 2.735, 4.035], [2.246, 2.625, 6.62], [9.815, 6.929, 7.149], [6.943, 9.9, 7.037], [9.118, 4.338, 7.453], [8.866, 9.041, 5.41], [0.023, 2.075, 7.749], [3.255, 5.008, 4.88], [1.491, 3.146, 9.384], [8.682, 6.081, 9.816], [6.852, 7.72, 5.251], [5.008, 2.962, 4.922], [9.942, 0.6, 10.224], [1.779, 0.467, 8.617], [7.126, 2.822, 2.779], [7.253, 7.94, 2.512], [1.22, 10.285, 5.668], [4.751, 4.027, 2.4], [7.001, 5.509, 1.545], [9.517, 4.632, 2.691], [3.343, 8.77, 9.347], [9.094, 3.416, 10.158], [6.155, 5.528, 4.316], [1.155, 9.553, 0.683], [4.362, 6.455, 7.735], [4.866, 1.332, 2.414], [1.433, 5.409, 6.435], [3.871, 10.204, 7.044], [8.016, 8.384, 0.213], [7.938, 3.29, 5.327], [9.504, 1.252, 5.41], [1.398, 6.816, 3.066], [5.601, 0.386, 9.129], [0.919, 4.868, 0.83], [5.408, 6.952, 9.952], [2.014, 8.089, 7.054], [4.556, 6.794, 2.843], [3.596, 2.035, 8.465], [9.788, 9.725, 7.882], [3.256, 8.021, 4.878], [0.002, 3.842, 5.321], [0.859, 0.197, 3.055], [9.241, 6.19, 4.814], [5.584, 9.226, 4.026], [8.811, 10.203, 2.153], [10.04, 2.133, 1.959], [6.505, 4.628, 8.706], [9.611, 7.077, 1.819], [6.996, 0.772, 4.596], [3.373, 0.442, 4.647], [5.895, 1.878, 6.97]], "Si": [[7.605, 9.261, 1.548], [5.69, 2.691, 2.076], [1.846, 2.105, 8.194], [6.621, 0.754, 7.917]]}}, "structure_relaxed_by_dft": {"cubic_cell_side_angstrom": 10.422, "positions_angstrom": {"Al": [[4.401, 10.321, 3.329], [2.943, 9.197, 0.693], [10.07, 5.335, 6.278], [5.278, 0.757, 0.446], [0.943, 7.179, 7.981], [1.727, 1.016, 4.281], [9.413, 1.899, 9.17], [3.676, 0.11, 8.759], [9.374, 2.8, 6.342], [0.538, 9.792, 9.298], [2.115, 4.603, 9.982], [8.411, 7.371, 5.995], [6.928, 9.578, 5.292], [2.964, 7.62, 3.184], [10.192, 6.228, 3.256], [2.776, 9.327, 5.992], [8.283, 4.582, 8.975], [6.547, 2.269, 5.365]], "Ge": [[6.009, 6.324, 8.36], [3.583, 6.979, 9.46], [9.964, 10.178, 6.196], [10.046, 3.747, 1.273], [4.72, 4.487, 4.109], [5.951, 7.425, 3.739], [1.808, 3.859, 5.371], [0.041, 0.34, 1.545], [8.098, 6.668, 0.966]], "Mg": [[7.8, 4.5, 3.709], [3.029, 6.58, 6.173], [4.0, 1.62, 6.31], [5.025, 5.686, 1.164], [4.913, 3.351, 9.229], [8.517, 1.441, 3.51], [0.877, 7.128, 0.806], [8.79, 7.919, 8.803]], "O": [[6.298, 10.07, 1.264], [3.615, 0.343, 0.206], [2.884, 7.27, 0.764], [3.375, 9.203, 2.411], [5.733, 2.514, 0.434], [1.979, 6.098, 8.986], [3.85, 4.817, 10.151], [0.29, 7.997, 9.418], [7.377, 7.094, 7.622], [7.889, 1.608, 8.434], [1.974, 2.734, 4.026], [2.251, 2.634, 6.618], [9.806, 6.925, 7.14], [6.942, 9.878, 7.032], [9.112, 4.331, 7.451], [8.858, 9.03, 5.397], [0.033, 2.073, 7.737], [3.245, 5.018, 4.869], [1.486, 3.13, 9.397], [8.677, 6.072, 9.795], [6.842, 7.71, 5.253], [4.995, 2.968, 4.921], [9.926, 0.596, 10.209], [1.783, 0.46, 8.608], [7.111, 2.826, 2.796], [7.237, 7.908, 2.502], [1.231, 10.281, 5.663], [4.733, 4.023, 2.382], [6.987, 5.478, 1.528], [9.505, 4.628, 2.7], [3.346, 8.754, 9.337], [9.076, 3.408, 10.147], [6.15, 5.521, 4.306], [1.154, 9.541, 0.685], [4.356, 6.438, 7.719], [4.859, 1.33, 2.403], [1.429, 5.41, 6.434], [3.876, 10.197, 7.032], [8.007, 8.378, 0.207], [7.926, 3.293, 5.332], [9.49, 1.255, 5.408], [1.392, 6.826, 3.071], [5.599, 0.386, 9.122], [0.917, 4.872, 0.835], [5.412, 6.951, 9.945], [2.016, 8.084, 7.039], [4.542, 6.772, 2.835], [3.595, 2.036, 8.462], [9.78, 9.712, 7.875], [3.276, 8.017, 4.868], [10.422, 3.836, 5.32], [0.844, 0.192, 3.065], [9.219, 6.178, 4.811], [5.589, 9.219, 4.011], [8.792, 10.186, 2.149], [10.019, 2.129, 1.96], [6.492, 4.621, 8.689], [9.6, 7.06, 1.815], [6.99, 0.773, 4.595], [3.375, 0.445, 4.641], [5.888, 1.87, 6.956]], "Si": [[7.586, 9.238, 1.549], [5.684, 2.692, 2.07], [1.844, 2.101, 8.19], [6.616, 0.749, 7.905]]}}, "run_times": ["melt and quench on the learned potential PET-MAD-S 1.6 (with VASP's single points, to correct its pressure), 6 runs (98 to 103 atoms): 4,463 to 5,760 s each on 4 vCPUs (AMD EPYC).", "r²SCAN+rVV10 relaxation in VASP, 6 runs (98 to 103 atoms): 301 to 964 s each on 16 vCPUs (AMD EPYC, Intel Xeon).", "r²SCAN response to a field in VASP, 4 runs (98 to 103 atoms): 778 to 1,243 s each on 16 vCPUs (AMD EPYC, Intel Xeon).", "r²SCAN+rVV10 force constants in VASP, 4 runs (98 to 103 atoms): 594 to 1,231 s each on 16 vCPUs (AMD EPYC, Intel Xeon).", "r²SCAN+rVV10 elastic constants in VASP, 6 runs (98 to 103 atoms): 946 to 1,913 s each on 16 vCPUs (AMD EPYC, Intel Xeon).", "HSE06 levels in VASP, 4 runs (98 to 103 atoms): 97 to 191 s each on 16 vCPUs (AMD EPYC, Intel Xeon).", "r²SCAN optical spectrum in VASP, 4 runs (98 to 103 atoms): 333 to 741 s each on 16 vCPUs (AMD EPYC, Intel Xeon)."]}